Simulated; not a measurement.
{"step": "Al(CH3CH(CH3)O)(N(CH3)2)* → Al(N(CH3)2)* + CH3CH(CH3)O*", "face": "γ-TiAl(110)", "about": "Part of a network of reactions for the thermal atomic layer deposition of TiAl on itself. The slab was cut from the crystal at rev-vdW-DF2's lattice (a = 2.808, c = 4.064 Å), and is 8.4 Å thick, with its lowest 57% of atoms held and Al outermost. Its indices are those of the usual four-atom cell, whose a is √2 times that one. In rev-vdW-DF2 it had the lowest surface energy, by only 1 to 3%, of 8 endings of 5 low-index faces that aren't polar, each in its smallest cell, at chemical potentials midway between those of the film's equilibria with its two neighbouring solids. In rev-vdW-DF2's tests of this slab with Cl, CO and an adatom, a finer k-mesh than the energies' moved an energy of adsorption by up to 0.02 eV (1.3%), a wider cell (where the site was the same) by 0.02 eV (1.4%), and more held layers by 0.09 eV (6.0%), where the percentages are of those energies' mean size. The film is taken to be this form of the crystal, though it may grow in another, or be amorphous. The clean slab has no moment in rev-vdW-DF2, but r²SCAN+rVV10 has a magnetic state that is 5 meV an atom lower, which isn't used.", "method": "Plane-wave PAW DFT in our DFT code. rev-vdW-DF2 made the structures and vibrations, from starts that learned potentials proposed, and r²SCAN+rVV10, optB88-vdW and RPBE are single points on those structures. optB88-vdW is close kin to rev-vdW-DF2, so their agreement shows little, and RPBE has no dispersion, so it binds large fragments too weakly. A star marks what is adsorbed. Each fragment is alone in its cell on a clean face, where a film that grows is crowded and rough. Energies are electronic, with no zero-point energy unless they say so. The slab is Al48Ti36, with its lowest 48 atoms held, in a cell of 1.37 nm² by 27.5 Å, with a dipole correction. Its k-mesh is 2×2 shifted for structures and 3×3 for energies, which are extrapolated from a Gaussian smearing of 0.2 eV. Each energy had a search for lower electronic states. rev-vdW-DF2's also tested for a magnet, and the other methods have spin only where it found one. Wavenumbers are with the slab held still, so by the reduced mass the stretch of a bond to one of its atoms is too low, by up to about half where that atom is much the lighter. Reactants and products are each at their lowest found, and apart, from runs that aren't among those timed here. Atoms count as bonded within 1.22 times the sum of their covalent radii plus 0.1 Å, and hollows of different stacking aren't told apart.", "search": "The learned potential PET-MAD began 18 scans and 40 guesses with the bonds half made, and refined the lowest, which it also tried at 24 other places. Another learned potential climbed from 32 copies of the lowest tops. DFT tried 5 of the lowest paths, and a lower one may exist. Moves between sites and conformers are taken to be faster than the step. One calculator jumped between all these structures, which is the likely cause of any warning on its trajectory's energy.", "known_errors": ["Against 15 barriers of small molecules on Ru, Rh, Ir and NiAl, derived from measurements (three are those of functionals that match molecular beams, one of them RPBE), the mean absolute error was 0.41 eV (46% of the mean size) in rev-vdW-DF2, 0.50 (55%) in r²SCAN+rVV10, 0.35 (39%) in optB88-vdW and 0.16 (18%) in RPBE. On average rev-vdW-DF2 put the 7 from the gas 0.56 eV (77%) too low, the 5 splittings on the surface 0.29 eV (31%) too low and the 3 recombinations 0.28 eV (22%) too high. In rev-vdW-DF2, 29 differences between them of over 0.2 eV (0.87 on average) were 58% off, and 86% had the right sign. So rev-vdW-DF2 missed our pass mark (0.2 eV and 25%, with differences under 50% off and 85% right in sign). RPBE met it. Trends between faces are barely tested. No measured case had a halogen, a precursor or a large ligand, or was on Mo or a silicide.", "In all 26 whole reactions that were checked against tabulated enthalpies (of metal halides, carbonyls and RuO₄), all four methods put the way from the gaseous precursor to the film too far uphill, by a mean 1.6 to 1.9 eV a molecule (47% to 57% of the mean size). Their spread doesn't show this error, and how it's shared among the steps is unknown.", "A random 162 steps were searched again on PET-MAD alone, about three times as hard and from another seed. In rev-vdW-DF2 its top was over 0.1 eV lower (about 14% of a typical barrier) in 24, and that much higher in 11. Only 10 of the lower ones were converged saddles that lead to the products, and those were at most 0.5 eV lower.", "As a test of the program alone, VASP made r²SCAN+rVV10 single points on the same structures for 1099 steps of smaller fragments without spin. Its barriers differed from our DFT code's by a mean 0.004 eV (0.6% of their mean size), and by at most 0.03."], "outcome": "The top is a saddle that was converged on DFT's forces, with a negative curvature along its mode. DFT relaxations from its two sides gave the structures before and after it. Those could stop at 0.05 eV/Å, so either may be a shelf and no true minimum.", "top_above_the_reactants_eV": {"rev-vdW-DF2": 0.85, "r²SCAN+rVV10": 0.97, "optB88-vdW": 0.84, "RPBE": 0.86, "range": "0.13 eV, 15% of their mean size (0.13 eV without RPBE)"}, "reaction_energy_eV": {"rev-vdW-DF2": 0.53, "r²SCAN+rVV10": 0.61, "optB88-vdW": 0.55, "RPBE": 0.59, "range": "0.08 eV, 14% of their mean size (0.08 eV without RPBE)", "signs": "agree"}, "rates": {"about": "By transition-state theory, at kT/h over the highest in free energy of the top and the two sides, with no tunnelling, diffusion or count of equivalent paths. Where two fragments meet, a constant is per site, and is to be multiplied by both coverages. The adsorbate's atoms vibrate harmonically on a rigid slab, with imaginary modes and those under 50 cm⁻¹ raised to that, which understates the entropy of what is loosely bound.", "°C": [200, 300, 400], "forward": {"rev-vdW-DF2_zero_point_change_to_the_top_eV": -0.05, "rev-vdW-DF2_prefactor_over_the_top_at_300_°C_per_s": "2.2e+13", "log10_rate_constant_per_s": {"rev-vdW-DF2": [4.7, 6.3, 7.4], "r²SCAN+rVV10": [3.4, 5.2, 6.4], "optB88-vdW": [4.8, 6.4, 7.4], "RPBE": [4.6, 6.2, 7.3], "range": [1.4, 1.2, 1.0], "range_without_RPBE": [1.4, 1.2, 1.0]}}, "backward": {"rev-vdW-DF2_zero_point_change_to_the_top_eV": -0.03, "rev-vdW-DF2_prefactor_over_the_top_at_300_°C_per_s": "1.4e+13", "log10_rate_constant_per_s": {"rev-vdW-DF2": [10.0, 10.6, 11.0], "r²SCAN+rVV10": [9.5, 10.2, 10.7], "optB88-vdW": [10.3, 10.9, 11.2], "RPBE": [10.6, 11.1, 11.4], "range": [1.1, 0.9, 0.7], "range_without_RPBE": [0.8, 0.7, 0.5]}}}, "in_rev-vdW-DF2": {"apart": {"Al(CH3CH(CH3)O)(N(CH3)2)*": "Al to 4 Al and 1 Ti; O to 1 Al; N to 1 Al", "Al(N(CH3)2)*": "Al to 4 Al and 1 Ti; N to 1 Al", "CH3CH(CH3)O*": "O to 2 Al"}, "along_the_path": {"before": {"eV_against_the_top_on_the_structures_mesh": -0.85, "parting_Al1–O12_Å": 1.83, "bonded": "Al to 4 Al and 1 Ti; O to 1 Al; N to 1 Al"}, "top": {"eV_against_the_top_on_the_structures_mesh": 0.0, "parting_Al1–O12_Å": 2.9, "bonded": "Al to 2 Al and 2 Ti; O to 2 Al"}, "after": {"eV_against_the_top_on_the_structures_mesh": -0.28, "parting_Al1–O12_Å": 3.9, "bonded": "Al to 4 Al and 1 Ti; O to 2 Al"}}, "at_the_top": {"bonds_to_the_slab_Å": {"Al1–Al(s)": [2.55, 2.65], "Al1–Ti(s)": [2.73, 2.81], "O12–Al(s)": [1.92, 1.95]}, "own_bonds_Å": {"C2–C6": 1.52, "C6–C8": 1.52, "C6–O12": 1.47, "Al1–N17": 1.8, "C13–N17": 1.45, "N17–C18": 1.45}, "bader_charge_e": -1.42, "bader_charges_e": {"Al1": 0.34, "C2": 0.02, "C6": 0.43, "C8": 0.01, "O12": -1.45, "C13": 0.35, "N17": -1.4, "C18": 0.35}, "work_function_eV": {"clean": 4.29, "with_it": 3.75}, "d_band_centre_of_the_bonded_atoms_when_clean_eV": 1.13, "largest_move_of_a_slab_atom_Å": 0.31, "wavenumbers_cm-1": "55i 45 54 67 70 86 96 144 155 162 190 211 224 228 237 263 270 283 365 390 496 505 622 781 891 904 921 970 1054 1072 1076 1118 1134 1152 1161 1253 1295 1322 1349 1363 1394 1416 1418 1424 1425 1429 1438 1443 1452 1464 2845 2851 2855 2872 2882 2927 2931 2970 2973 2994 2997 3015 3022", "structure_Å": "Al1 0.00 0.00 1.14; C2 3.14 -2.74 3.31; H3 3.84 -2.83 4.15; H4 2.12 -2.70 3.71; H5 3.25 -3.65 2.69; C6 3.46 -1.50 2.50; H7 4.47 -1.59 2.06; C8 3.37 -0.21 3.30; H9 2.35 -0.07 3.69; H10 3.62 0.66 2.68; H11 4.08 -0.24 4.14; O12 2.52 -1.42 1.37; C13 -0.33 1.22 3.71; H14 0.42 1.23 4.53; H15 -1.33 1.33 4.19; H16 -0.15 2.10 3.08; N17 -0.25 0.00 2.93; C18 -0.51 -1.20 3.71; H19 0.22 -1.31 4.54; H20 -1.52 -1.18 4.17; H21 -0.45 -2.10 3.08; Ti(s) 0.12 1.36 -1.22; Ti(s) 0.07 -1.37 -1.31; Al(s) -2.25 0.02 -0.06; Al(s) 2.42 0.03 0.07; Al(s) 2.17 -2.80 0.08"}}, "run_times": ["a search for a fragment's poses with the learned potential PET-MAD (105 atoms): 819 s on 16 vCPUs (Intel Xeon).", "a search for a step's saddles with the learned potential PET-MAD (105 atoms): 1,285 s on 16 vCPUs (Intel Xeon).", "rev-vdW-DF2 search for a saddle and its ends in our DFT code, with the learned potential PET-MAD choosing the steps, 2 runs (105 atoms): 663 to 1,348 s each on 16 vCPUs (AMD EPYC).", "rev-vdW-DF2 relaxation of a slab in our DFT code (84 atoms): 24 s on 16 vCPUs (AMD EPYC).", "rev-vdW-DF2 single point on a slab in our DFT code, with a search for lower electronic states, 3 runs (84 to 105 atoms): 22 to 357 s each on 16 vCPUs (AMD EPYC).", "r²SCAN+rVV10 single point on a slab in our DFT code, with a search for lower electronic states, 2 runs (84 to 105 atoms): 122 to 136 s each on 16 vCPUs (AMD EPYC).", "optB88-vdW single point on a slab in our DFT code, with a search for lower electronic states, 2 runs (84 to 105 atoms): 37 to 56 s each on 16 vCPUs (AMD EPYC).", "RPBE single point on a slab in our DFT code, with a search for lower electronic states, 2 runs (84 to 105 atoms): 27 to 39 s each on 16 vCPUs (AMD EPYC).", "searches for saddles and their ends with a learned potential, and not DFT (105 atoms): 19 s on one shared H100.", "rev-vdW-DF2 force constants of an adsorbate by finite differences in our DFT code, 4 runs (105 atoms): 575 to 1,781 s each on 16 vCPUs (AMD EPYC, Intel Xeon)."]}